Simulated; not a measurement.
{"formula": "TiCoPtGa", "space_group": "F-43m", "property": "magnetic moments under pressure", "method": {"name": "r²SCAN, from cells of slightly less and more volume with the shape and atoms relaxed, at 0 K", "program": "dft", "known_error": "In our tests of r²SCAN on three strongly magnetic metals, the net moment's fall with pressure was within 12% of the measured one in two of them, but three times too small in YFe₂, and in 29 crystals whose d ln m/d ln V was 1 or more, another meta-GGA found no magnetic order in half, and typically differed by a factor of two in the rest."}, "notes": ["The values leave out spin–orbit coupling.", "The remaining notes are on the crystal's structure and ground state.", "r²SCAN can give a metal moments that are too large, or that the real one lacks, and can choose the wrong order."], "caution": "The crystal's structure or ground state is in some doubt; see the notes after the results.", "structure": {"cell": {"a": 6.072}, "sites": [["Ti", "4a", 0, 0, 0], ["Co", "4c", 0.25, 0.25, 0.25], ["Pt", "4d", 0.75, 0.75, 0.75], ["Ga", "4b", 0.5, 0.5, 0.5]], "relaxed_in": "r²SCAN", "starting_structure": "a calculated one from the Alexandria database"}, "values": {"log_moment_slope_with_log_volume": 0.15, "hydrostatic_bulk_modulus_GPa": 189}, "ground_state": {"method": "r²SCAN", "program": "dft", "energy_above_hull_meV_per_atom": 0, "magnetic_order": "ferromagnetic"}, "notes_on_the_results": {"notes": ["With 2% less and more volume (steps of 0.02 in ln V), and the shape and atoms relaxed, in the same magnetic order, the pressure changes by +3.97 and −3.61 GPa, which is a bulk modulus of 189 GPa.", "The integral of the spin density's size, which is 0.54 μB per atom, changes by −0.29% when squeezed and by +0.31% when stretched, so d ln m/d ln V is 0.15. The net moment changes by +0.001 and −0.001 μB per formula unit.", "The remaining notes are on the crystal's structure and ground state.", "The crystal's relaxation moved far from the starting structure.", "The crystal's relaxation began in space group I-4m2 with 4 atoms in the primitive cell, and ended within 0.03 Å of the higher symmetry of space group F-43m."]}, "run_times": {"this_property": ["r²SCAN relaxation in a fixed cell, 5 runs (4 atoms, 16×16×16 k-mesh, spin-polarised, 1 step): 17 to 21 s each on 16 vCPUs (AMD EPYC), summing to 97 s."]}}